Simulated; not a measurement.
{"formula": "Sc4RhPd3", "space_group": "P4/mmm", "property": "orbital make-up of the electronic states", "method": {"name": "r²SCAN, with Löwdin's projections of the states", "program": "our DFT code", "known_error": "In our tests on 61 crystals, our DFT code and VASP agreed within 0.05 eV on a centre and 1 point on a share nine times in ten, but another choice of orbitals often changes a share by 10 to 60% of itself, and typically moves a centre by 0.1 eV, or by 0.3 for an early metal's d and 0.7 for a metal's p."}, "notes": ["Our DFT code projects the states on free atoms' orbitals, made orthogonal by Löwdin's method, and our own script averages over energy, so counts and shares are approximate.", "A shell's centre is the mean energy of the middle 80% of its filled states, over all its element's atoms, and its marks are the means around their 10% and 90% points. Its count includes its share of the bonds, so a formally empty shell has one too.", "Energies are from the Fermi level, and states are counted down to −12 eV, or −17 for Sc 3d. A shell may have gaps between its marks, so its centre is a mean and needn't be a level. Weight in a distant band can pull a mark far out, and the centre too.", "Densities of states are of both spins, and are converged to about 5%, except beside narrow peaks and in dips. Those at the Fermi level are averaged over about 0.1 eV, so beside a steep edge they take in its tail.", "The rest of the states lies in shells that aren't named, such as most elements' outer s, or in no orbital, as between the atoms. Most metals' empty p shells aren't projected on, so their neighbours' counts and shares take in part of that weight.", "The d shell of Sc is wide enough to take in part of the neighbours' states, so its weight in the filled states and at the Fermi level can be too high."], "values": {"filled_shells": {"Sc 3d": {"electrons_per_atom": 1.7, "centre_eV": -2.56, "lower_mark_eV": -4.5, "upper_mark_eV": -0.3}, "Rh 4d": {"electrons_per_atom": 8.4, "centre_eV": -2.97, "lower_mark_eV": -4.1, "upper_mark_eV": -1.9}, "Pd 4d": {"electrons_per_atom": 9.3, "centre_eV": -3.72, "lower_mark_eV": -4.6, "upper_mark_eV": -2.6}}, "states_at_the_fermi_level_per_eV_per_atom": 0.58, "mean_states_per_eV_per_atom_in_ranges_from_the_fermi_level": {"−1.5 to 0 eV": 0.44, "−0.3 to 0 eV": 0.54, "0 to 0.3 eV": 0.65, "0 to 1.5 eV": 1.08}, "shares_at_the_fermi_level_percent": {"Sc 3d": 49, "Pd 4d": 13, "Rh 4d": 10, "the rest": 28}, "states_at_the_fermi_level_per_eV_per_atom_of_its_element": {"Sc 3d": 0.57, "Rh 4d": 0.49, "Pd 4d": 0.19}}, "structure": {"cell": {"a": 3.255, "c": 13.243}, "sites": [["Sc", "2g", 0, 0, 0.1206], ["Sc", "2g", 0, 0, 0.3735], ["Rh", "1c", 0.5, 0.5, 0], ["Pd", "1d", 0.5, 0.5, 0.5], ["Pd", "2h", 0.5, 0.5, 0.2476]], "relaxed_in": "r²SCAN", "starting_structure": "a calculated one from the Alexandria database"}, "ground_state": {"method": "r²SCAN", "program": "our DFT code", "energy_above_hull_meV_per_atom": 4, "magnetic_order": "none"}, "notes_on_the_results": {"notes": ["Within 1.5 eV of the Fermi level the density of states, per eV and atom and averaged over about 0.1 eV, is highest (1.65) at +1.15 eV. Within 1.5 eV of the Fermi level it is lowest (0.34) at the lower end of that range."]}, "run_times": {"this_property": ["Our DFT code, r²SCAN single point with density of states (8 atoms, 363 k-points, 2,000-point k-mesh for the density of states): 15 s on 16 vCPUs (AMD EPYC)."]}}